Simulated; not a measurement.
{"formula": "Ga2TeSeS", "space_group": "Cc", "property": "electric field gradients and quadrupole couplings", "method": {"name": "r²SCAN+rVV10", "program": "dft", "known_error": "In our tests on 74 crystals, 83 quadrupole couplings of various elements lay typically 10% from the measured ones, and within 25% four times in five, though small ones can be far off."}, "notes": ["The gradients are for atoms at rest. Vzz is the tensor's principal value of largest size. A coupling is the size of eQVzz/h, for the isotope's tabulated quadrupole moment Q (Stone, IAEA, INDC(NDS)-0833, 2021). A site's number counts its element's sites in the structure's order.", "Spin–orbit coupling is left out, which can move the gradients at and beside Te. In our tests it moved some heavy elements' by next to nothing, and Bi's in Bi₂Se₃ by over half.", "The remaining notes are on the crystal's structure and ground state.", "Without spin–orbit coupling, a narrow gap in r²SCAN+rVV10 of a compound of Sb, Te, Hg or Tl can be too wide as well as too narrow."], "structure": {"cell": {"a": 11.763, "b": 6.815, "c": 7.263, "beta": 119.81}, "sites": [["Ga", "4a", 0, 0.0786, 0], ["Ga", "4a", 0.1585, 0.4209, 0.4752], ["Te", "4a", 0.2207, 0.0904, 0.6556], ["Se", "4a", 0.366, 0.3959, 0.1117], ["S", "4a", 0.0358, 0.4128, 0.103]], "relaxed_in": "r²SCAN+rVV10", "starting_structure": "a calculated one from the Open Quantum Materials Database"}, "values": {"sites": {"Ga1": {"Vzz_1e21_V_per_m2": -4.55, "asymmetry": 0.32, "Vzz_axis": "towards a neighbouring Te", "isotope": "69Ga", "quadrupole_coupling_size_MHz": 18.8, "highest_NQR_line_MHz": 9.57}, "Ga2": {"Vzz_1e21_V_per_m2": -4.11, "asymmetry": 0.66, "Vzz_axis": "towards a neighbouring Te", "isotope": "69Ga", "quadrupole_coupling_size_MHz": 17.0, "highest_NQR_line_MHz": 9.11}, "Te": {"Vzz_1e21_V_per_m2": -51.8, "asymmetry": 0.42}, "Se": {"Vzz_1e21_V_per_m2": -19.0, "asymmetry": 0.29}, "S": {"Vzz_1e21_V_per_m2": -11.2, "asymmetry": 0.09, "isotope": "33S", "quadrupole_coupling_size_MHz": 18.8, "highest_NQR_line_MHz": 9.4}}}, "ground_state": {"method": "r²SCAN+rVV10", "program": "dft", "energy_above_hull_meV_per_atom": 62, "magnetic_order": "none"}, "notes_on_the_results": {"notes": ["By Löwdin's projections, Ga1's p orbital along the axis of Vzz holds 0.64 electrons, and the two across it 0.55 each on average; Ga2's p orbital along the axis of Vzz holds 0.62 electrons, and the two across it 0.55 each on average. These counts move charge from anions to cations, so they compare only between sites with like neighbours, and to about 0.03 electron. In our tests an imbalance of under 0.2 electron followed the gradient poorly."]}, "run_times": {"this_property": ["r²SCAN+rVV10 single point with electric field gradients (10 atoms, 160 k-points): 23 s on 16 vCPUs (Intel Xeon).", "r²SCAN+rVV10 single point (10 atoms, 160 k-points): 23 s on 16 vCPUs (Intel Xeon).", "Together these used 12 vCPU-minutes."]}}